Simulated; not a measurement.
{"formula": "Y3AlO6", "space_group": "Cmc2_1", "property": "surface energy and band edges", "of": {"face": "(0 1 0)", "termination": "2 O, with O at 0.54 Å beneath it as cut"}, "method": {"name": "r²SCAN on a slab, with HSE06 for the band edges that are marked so", "program": "dft", "known_error": "In our tests on ten faces, ionisation energies were on average 0.4 eV off in HSE06 and 0.8 in r²SCAN, and up to 1.1 and 1.7 too low (MgO), and seven faces' affinities 0.3 and 0.4 eV off on average, and up to 0.9 and 1.2; the surface energy is untested."}, "notes": ["The band edges are the crystal's own, and leave out the face's states in the gap.", "The cut isn't flat, but goes round some atoms.", "The cut breaks 21.2 Y–O (2.27 to 2.44 Å) bonds per nm², for the two new faces together.", "The slab is bare and stoichiometric. A learned potential (PET-OMat) chose its cut and starting positions, from which r²SCAN relaxed it, with its middle held. A reconstruction may have been missed.", "The remaining notes are on the crystal's structure and ground state.", "The gap in r²SCAN is typically 20 to 30% too narrow, by our tests."], "caution": "Some of these results are doubtful; see the notes after them.", "structure": {"cell": {"a": 8.818, "b": 11.051, "c": 5.355}, "sites": [["Y", "4a", 0, 0.1032, 0], ["Y", "8b", 0.1927, 0.3941, 0.0447], ["Al", "4a", 0, 0.3056, 0.5813], ["O", "4a", 0, 0.2864, 0.2539], ["O", "4a", 0, 0.4548, 0.7065], ["O", "8b", 0.153, 0.238, 0.7453], ["O", "8b", 0.1605, 0.0157, 0.2738]], "relaxed_in": "r²SCAN", "starting_structure": "a calculated one from the Materials Project", "slab": {"atoms": 60, "thickness_A": 16.6, "surface_cell": {"a": 5.35, "b": 8.82, "gamma": 90.0}}}, "values": {"surface_energy_J_per_m2": 1.96, "ionisation_energy_eV": 7.21, "electron_affinity_eV": 2.1, "ionisation_energy_hse06_eV": 7.95, "electron_affinity_hse06_eV": 1.88, "gap_at_face_eV": 3.18, "filled_surface_states_above_valence_top_eV": 0.72, "empty_surface_states_below_conduction_bottom_eV": 1.21, "tensile_surface_stress_averaged_over_directions_N_per_m": 0.9, "outer_atoms_move_out_from_slab_middle_A": {"O": -0.39}}, "ground_state": {"method": "r²SCAN", "program": "dft", "energy_above_hull_meV_per_atom": 15, "magnetic_order": "none"}, "notes_on_the_results": {"notes": ["Those differ slightly, which adds to the error of any difference between the runs, and can by itself fail a check.", "Another cut of this face gives 1.93 J/m².", "The remaining notes are on the crystal's structure and ground state.", "Learned potentials relaxed some other structures of this formula and put them higher, and DFT didn't calculate them, so one may still be lower."]}, "run_times": {"this_property": ["The learned potential PET-OMat, first guess at the structure, which DFT may not use (20 atoms): 10 s on 4 vCPUs (Intel Xeon).", "The learned potential PET-OMat, screening and relaxations of candidate slabs, 4 runs (at most 128 atoms): from 72 s (1 face) to 8.8 min (13 faces) on 16 vCPUs, summing to 16 min.", "r²SCAN relaxation in a fixed cell (40 atoms, 9 k-points, cell with vacuum, 4 steps): 4 s on one H100 GPU.", "r²SCAN relaxation in a fixed cell (60 atoms, 9 k-points, cell with vacuum, 6 steps): 57 s on 4 vCPUs (AMD EPYC 9R45).", "r²SCAN single point, 4 runs: from 21 s (20 atoms, 48 k-points) to 39 s (20 atoms, 54 k-points) on 4 vCPUs, summing to 2.0 min.", "r²SCAN single point, 3 runs: from 20 s (60 atoms, 12 k-points, cell with vacuum) to 2.6 min (120 atoms, 6 k-points, cell with vacuum) on 16 vCPUs, summing to 4.8 min.", "r²SCAN single point (120 atoms, 40 k-points, cell with vacuum): 13 s on one H100 GPU.", "r²SCAN single point with band energies, 3 runs (60 atoms, 12 k-points, bands at 22 k-points, cell with vacuum): 29 to 54 s each on 16 vCPUs, summing to 1.9 min.", "HSE06 single point with band energies (20 atoms, 36 k-points, bands at 5 k-points): 18 s on 16 vCPUs (AMD EPYC).", "r²SCAN single point with band energies (20 atoms, 36 k-points, bands at 1 k-point): 15 s on 4 vCPUs (Intel Xeon Platinum 8259CL).", "HSE06 single point (40 atoms, 6 k-points, cell with vacuum): 2.9 min on 16 vCPUs (AMD EPYC).", "r²SCAN relaxation in a fixed cell, 4 runs (6 k-points, cell with vacuum): from 18 s (60 atoms, 5 steps) to 28 s (40 atoms, 6 steps) on 16 vCPUs, summing to 86 s.", "r²SCAN single point, 6 runs: from 17 s to 86 s (both of those: 40 atoms, 6 k-points, cell with vacuum) on 4 vCPUs, summing to 3.5 min.", "r²SCAN single point, 7 runs: from 16 s (60 atoms, 12 k-points, cell with vacuum) to 5.6 min (120 atoms, 42 k-points, cell with vacuum) on 16 vCPUs, summing to 17 min.", "HSE06 single point, 2 runs (40 atoms, 6 k-points, cell with vacuum): 41 to 53 s each on 16 vCPUs (AMD EPYC).", "Together these used 13 vCPU-hours and 17 s of an H100.", "These runs were for 6 cuts of its faces together."]}}